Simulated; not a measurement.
{"material": "amorphous Si₀.₆Ta₀.₄O₁.₈₉N₀.₂₁ on 4H-SiC", "family": "amorphous insulators on GaN and silicon carbide", "design": {"channel": "4H-SiC", "host": "Si", "guest": "Ta", "share": 0.4, "nitrogen": 0.1}, "what": "one periodic stack of amorphous Si₀.₆Ta₀.₄O₁.₈₉N₀.₂₁ and 4H-SiC(0001), with two interfaces", "formula": "Ta14C120H24N8O77Si141", "method": "Quenched from the melt with the learned potential PET-MAD, and partly relaxed in r²SCAN with the channel's inner planes held. The barriers use this stack's line-up, HSE06 edges for the channel, and dielectric-dependent PBE0 edges for the vibrating glass. The channel is two mirrored halves, whose backs are capped with hydrogen and face each other across a gap.", "check_against_measurements": {"summary": "Barriers for holes were compared with 18 photoemission values from three groups, mostly of simple oxides on GaN. A change of insulator within one group's values was 0.63 eV off, against 1.03 eV for predicting no change, but among the metal oxides alone it was hardly better than predicting no change. Barriers for electrons failed the same check (1.6 eV off, no better than no change), and oxynitrides, the interface's own dipole and the other properties are unchecked.", "properties": {"barrier for holes": {"bar": "missed, with an error in a change of 0.63 eV, where 0.5 was allowed and predicting no change gives 1.03", "least_change_taken_as_resolved": "0.65 eV"}}, "failed": {"barrier for electrons": "an error in a change of 1.63 eV, against a bar of 0.50 and 1.60 for predicting no change"}}, "known_limit": "Against 12 measured cases on GaN and SiC, ten of this method's conduction edges were within about 0.8 eV, as often high as low. MgO's was about 3 eV too low, and that of an oxide of Al and Ti 1.5 eV too high. So a change in the barrier for electrons between insulators was no better than predicting none.", "caveats": ["By our own rule, a cell is partly crystallised if its cations' strongest Bragg peak is over half a perfect crystal's. Glassy ones have 0.15 to 0.4 of it, and some lie between.", "The hybrid's gaps of these glasses can miss those of real films by about 2 eV either way. Silica's is 9.9 eV against a measured 8.9 (Afanas'ev and Stesmans, 2000), and MgO's barriers on GaN are 2.3 eV for holes and 0.1 for electrons, against a measured 1.2 and 2.8 (Supardan and colleagues, 2019)."], "against_photoemission": "This very pair wasn't compared. In the check's SiO₂ on 4H-SiC, the insulator's conduction edge over the channel's valence edge is 0.13 eV above one group's measured value, and the barrier for holes is 0.88 eV above one group's measured value. Nitrogen moves the valence edge, and this design may miss by another amount.", "quench_ps": 13.8, "partly_crystallised": false, "strongest_bragg_peak_of_the_cations": 0.225, "barriers_ev": {"electrons": 0.867, "holes": 2.294}, "r2scan_gap_at_one_k_point_ev": 2.782, "largest_force_left_ev_angstrom": 0.098, "structure_from_learned_potential": {"lattice_angstrom": [[9.228, 5.328, 0.0], [-9.228, 5.328, 0.0], [0.0, 0.0, 46.674]], "sites_fractional": [["Si", 0.0051, 0.5001, 0.5875], ["Si", 0.1585, 0.8299, 0.5881], ["Si", 0.0041, 0.0013, 0.5879], ["Si", 0.168, 0.3342, 0.5863], ["Si", 0.3351, 0.6737, 0.5875], ["Si", 0.3298, 0.1673, 0.5821], ["Si", 0.5009, 0.5041, 0.5866], ["Si", 0.6731, 0.8444, 0.5894], ["Si", 0.4979, 0.0085, 0.5885], ["Si", 0.6653, 0.3358, 0.5874], ["Si", 0.8305, 0.6658, 0.5879], ["Si", 0.839, 0.1724, 0.5877], ["C", 0.1673, 0.6688, 0.5739], ["C", 0.3291, 0.997, 0.5733], ["C", 0.1645, 0.1681, 0.5721], ["C", 0.3342, 0.5046, 0.5744], ["C", 0.5036, 0.8415, 0.5756], ["C", 0.5004, 0.3367, 0.5722], ["C", 0.667, 0.6729, 0.5743], ["C", 0.8378, 0.0052, 0.5745], ["C", 0.6684, 0.1695, 0.5749], ["C", 0.835, 0.5002, 0.5747], ["C", 0.996, 0.8318, 0.5735], ["C", 0.0023, 0.3351, 0.5729], ["Si", 0.1665, 0.667, 0.5334], ["Si", 0.3323, 0.9982, 0.533], ["Si", 0.1654, 0.1666, 0.5324], ["Si", 0.3335, 0.5009, 0.5334], ["Si", 0.501, 0.8352, 0.534], ["Si", 0.5008, 0.3346, 0.5325], ["Si", 0.6671, 0.6686, 0.5337], ["Si", 0.8341, 0.0006, 0.5338], ["Si", 0.6671, 0.1671, 0.5337], ["Si", 0.8337, 0.4999, 0.5337], ["Si", 0.9989, 0.8328, 0.5334], ["Si", 0.0001, 0.3334, 0.533], ["C", 0.1667, 0.5, 0.5198], ["C", 0.3333, 0.8333, 0.5198], ["C", 0.1667, 1.0, 0.5198], ["C", 0.3333, 0.3333, 0.5198], ["C", 0.5, 0.6667, 0.5198], ["C", 0.5, 0.1667, 0.5198], ["C", 0.6667, 0.5, 0.5198], ["C", 0.8333, 0.8333, 0.5198], ["C", 0.6667, 1.0, 0.5198], ["C", 0.8333, 0.3333, 0.5198], ["C", 0.0, 0.6667, 0.5198], ["C", 0.0, 0.1667, 0.5198], ["Si", 0.1667, 0.5, 0.4793], ["Si", 0.3333, 0.8333, 0.4793], ["Si", 0.1667, 1.0, 0.4793], ["Si", 0.3333, 0.3333, 0.4793], ["Si", 0.5, 0.6667, 0.4793], ["Si", 0.5, 0.1667, 0.4793], ["Si", 0.6667, 0.5, 0.4793], ["Si", 0.8333, 0.8333, 0.4793], ["Si", 0.6667, 1.0, 0.4793], ["Si", 0.8333, 0.3333, 0.4793], ["Si", 0.0, 0.6667, 0.4793], ["Si", 0.0, 0.1667, 0.4793], ["C", 0.1667, 0.6667, 0.4657], ["C", 0.3333, 0.0, 0.4657], ["C", 0.1667, 0.1667, 0.4657], ["C", 0.3333, 0.5, 0.4657], ["C", 0.5, 0.8333, 0.4657], ["C", 0.5, 0.3333, 0.4657], ["C", 0.6667, 0.6667, 0.4657], ["C", 0.8333, 0.0, 0.4657], ["C", 0.6667, 0.1667, 0.4657], ["C", 0.8333, 0.5, 0.4657], ["C", 0.0, 0.8333, 0.4657], ["C", 0.0, 0.3333, 0.4657], ["Si", 0.1667, 0.6667, 0.4253], ["Si", 0.3333, 0.0, 0.4253], ["Si", 0.1667, 0.1667, 0.4253], ["Si", 0.3333, 0.5, 0.4253], ["Si", 0.5, 0.8333, 0.4253], ["Si", 0.5, 0.3333, 0.4253], ["Si", 0.6667, 0.6667, 0.4253], ["Si", 0.8333, 0.0, 0.4253], ["Si", 0.6667, 0.1667, 0.4253], ["Si", 0.8333, 0.5, 0.4253], ["Si", 0.0, 0.8333, 0.4253], ["Si", 0.0, 0.3333, 0.4253], ["C", 1.0, 0.5, 0.4119], ["C", 0.1667, 0.8333, 0.4119], ["C", 0.0, 0.0, 0.4119], ["C", 0.1667, 0.3333, 0.4119], ["C", 0.3333, 0.6667, 0.4119], ["C", 0.3333, 0.1667, 0.4119], ["C", 0.5, 0.5, 0.4119], ["C", 0.6667, 0.8333, 0.4119], ["C", 0.5, 1.0, 0.4119], ["C", 0.6667, 0.3333, 0.4119], ["C", 0.8333, 0.6667, 0.4119], ["C", 0.8333, 0.1667, 0.4119], ["Si", 1.0, 0.5, 0.3714], ["Si", 0.1667, 0.8333, 0.3714], ["Si", 0.0, 0.0, 0.3714], ["Si", 0.1667, 0.3333, 0.3714], ["Si", 0.3333, 0.6667, 0.3714], ["Si", 0.3333, 0.1667, 0.3714], ["Si", 0.5, 0.5, 0.3714], ["Si", 0.6667, 0.8333, 0.3714], ["Si", 0.5, 1.0, 0.3714], ["Si", 0.6667, 0.3333, 0.3714], ["Si", 0.8333, 0.6667, 0.3714], ["Si", 0.8333, 0.1667, 0.3714], ["C", 0.1667, 0.6667, 0.3578], ["C", 0.3333, 0.0, 0.3578], ["C", 0.1667, 0.1667, 0.3578], ["C", 0.3333, 0.5, 0.3578], ["C", 0.5, 0.8333, 0.3578], ["C", 0.5, 0.3333, 0.3578], ["C", 0.6667, 0.6667, 0.3578], ["C", 0.8333, 0.0, 0.3578], ["C", 0.6667, 0.1667, 0.3578], ["C", 0.8333, 0.5, 0.3578], ["C", 0.0, 0.8333, 0.3578], ["C", 0.0, 0.3333, 0.3578], ["H", 0.1667, 0.6667, 0.3349], ["H", 0.3333, 0.0, 0.3349], ["H", 0.1667, 0.1667, 0.3349], ["H", 0.3333, 0.5, 0.3349], ["H", 0.5, 0.8333, 0.3349], ["H", 0.5, 0.3333, 0.3349], ["H", 0.6667, 0.6667, 0.3349], ["H", 0.8333, 0.0, 0.3349], ["H", 0.6667, 0.1667, 0.3349], ["H", 0.8333, 0.5, 0.3349], ["H", 0.0, 0.8333, 0.3349], ["H", 0.0, 0.3333, 0.3349], ["Si", 0.9968, 0.5085, 0.0], ["Si", 0.1684, 0.8428, 0.0007], ["Si", 0.9994, 0.003, 0.9997], ["Si", 0.1676, 0.3388, 0.0009], ["Si", 0.3338, 0.6643, 0.9978], ["Si", 0.3417, 0.1687, 0.0018], ["Si", 0.4989, 0.4982, 0.0033], ["Si", 0.6587, 0.825, 0.9971], ["Si", 0.4985, 0.9988, 0.9997], ["Si", 0.669, 0.3414, 0.9994], ["Si", 0.8325, 0.6703, 0.0016], ["Si", 0.8402, 0.1791, 0.9973], ["C", 0.1685, 0.6712, 0.0116], ["C", 0.3363, 0.0011, 0.0153], ["C", 0.1692, 0.1695, 0.0125], ["C", 0.3327, 0.5017, 0.0145], ["C", 0.4987, 0.8324, 0.0123], ["C", 0.5038, 0.3352, 0.015], ["C", 0.6662, 0.6687, 0.0142], ["C", 0.8292, 0.0022, 0.0104], ["C", 0.6682, 0.1705, 0.0108], ["C", 0.8326, 0.5038, 0.0149], ["C", 0.9993, 0.8374, 0.0138], ["C", 0.0009, 0.3406, 0.0135], ["Si", 0.1675, 0.6674, 0.0532], ["Si", 0.334, 0.9998, 0.0547], ["Si", 0.167, 0.167, 0.0537], ["Si", 0.3328, 0.5006, 0.0544], ["Si", 0.4997, 0.8328, 0.0532], ["Si", 0.5011, 0.3335, 0.0547], ["Si", 0.6669, 0.6677, 0.0543], ["Si", 0.8317, 0.0002, 0.0526], ["Si", 0.6672, 0.1674, 0.0529], ["Si", 0.833, 0.5003, 0.0545], ["Si", 0.9999, 0.8342, 0.0541], ["Si", 0.9998, 0.3346, 0.0539], ["C", 0.1667, 0.5, 0.0673], ["C", 0.3333, 0.8333, 0.0673], ["C", 0.1667, 1.0, 0.0673], ["C", 0.3333, 0.3333, 0.0673], ["C", 0.5, 0.6667, 0.0673], ["C", 0.5, 0.1667, 0.0673], ["C", 0.6667, 0.5, 0.0673], ["C", 0.8333, 0.8333, 0.0673], ["C", 0.6667, 1.0, 0.0673], ["C", 0.8333, 0.3333, 0.0673], ["C", 0.0, 0.6667, 0.0673], ["C", 0.0, 0.1667, 0.0673], ["Si", 0.1667, 0.5, 0.1079], ["Si", 0.3333, 0.8333, 0.1079], ["Si", 0.1667, 1.0, 0.1079], ["Si", 0.3333, 0.3333, 0.1079], ["Si", 0.5, 0.6667, 0.1079], ["Si", 0.5, 0.1667, 0.1079], ["Si", 0.6667, 0.5, 0.1079], ["Si", 0.8333, 0.8333, 0.1079], ["Si", 0.6667, 1.0, 0.1079], ["Si", 0.8333, 0.3333, 0.1079], ["Si", 0.0, 0.6667, 0.1079], ["Si", 0.0, 0.1667, 0.1079], ["C", 0.1667, 0.6667, 0.1214], ["C", 0.3333, 0.0, 0.1214], ["C", 0.1667, 0.1667, 0.1214], ["C", 0.3333, 0.5, 0.1214], ["C", 0.5, 0.8333, 0.1214], ["C", 0.5, 0.3333, 0.1214], ["C", 0.6667, 0.6667, 0.1214], ["C", 0.8333, 0.0, 0.1214], ["C", 0.6667, 0.1667, 0.1214], ["C", 0.8333, 0.5, 0.1214], ["C", 0.0, 0.8333, 0.1214], ["C", 0.0, 0.3333, 0.1214], ["Si", 0.1667, 0.6667, 0.1618], ["Si", 0.3333, 0.0, 0.1618], ["Si", 0.1667, 0.1667, 0.1618], ["Si", 0.3333, 0.5, 0.1618], ["Si", 0.5, 0.8333, 0.1618], ["Si", 0.5, 0.3333, 0.1618], ["Si", 0.6667, 0.6667, 0.1618], ["Si", 0.8333, 0.0, 0.1618], ["Si", 0.6667, 0.1667, 0.1618], ["Si", 0.8333, 0.5, 0.1618], ["Si", 0.0, 0.8333, 0.1618], ["Si", 0.0, 0.3333, 0.1618], ["C", 1.0, 0.5, 0.1752], ["C", 0.1667, 0.8333, 0.1752], ["C", 0.0, 0.0, 0.1752], ["C", 0.1667, 0.3333, 0.1752], ["C", 0.3333, 0.6667, 0.1752], ["C", 0.3333, 0.1667, 0.1752], ["C", 0.5, 0.5, 0.1752], ["C", 0.6667, 0.8333, 0.1752], ["C", 0.5, 1.0, 0.1752], ["C", 0.6667, 0.3333, 0.1752], ["C", 0.8333, 0.6667, 0.1752], ["C", 0.8333, 0.1667, 0.1752], ["Si", 1.0, 0.5, 0.2158], ["Si", 0.1667, 0.8333, 0.2158], ["Si", 0.0, 0.0, 0.2158], ["Si", 0.1667, 0.3333, 0.2158], ["Si", 0.3333, 0.6667, 0.2158], ["Si", 0.3333, 0.1667, 0.2158], ["Si", 0.5, 0.5, 0.2158], ["Si", 0.6667, 0.8333, 0.2158], ["Si", 0.5, 1.0, 0.2158], ["Si", 0.6667, 0.3333, 0.2158], ["Si", 0.8333, 0.6667, 0.2158], ["Si", 0.8333, 0.1667, 0.2158], ["C", 0.1667, 0.6667, 0.2293], ["C", 0.3333, 0.0, 0.2293], ["C", 0.1667, 0.1667, 0.2293], ["C", 0.3333, 0.5, 0.2293], ["C", 0.5, 0.8333, 0.2293], ["C", 0.5, 0.3333, 0.2293], ["C", 0.6667, 0.6667, 0.2293], ["C", 0.8333, 0.0, 0.2293], ["C", 0.6667, 0.1667, 0.2293], ["C", 0.8333, 0.5, 0.2293], ["C", 0.0, 0.8333, 0.2293], ["C", 0.0, 0.3333, 0.2293], ["H", 0.1667, 0.6667, 0.2522], ["H", 0.3333, 0.0, 0.2522], ["H", 0.1667, 0.1667, 0.2522], ["H", 0.3333, 0.5, 0.2522], ["H", 0.5, 0.8333, 0.2522], ["H", 0.5, 0.3333, 0.2522], ["H", 0.6667, 0.6667, 0.2522], ["H", 0.8333, 0.0, 0.2522], ["H", 0.6667, 0.1667, 0.2522], ["H", 0.8333, 0.5, 0.2522], ["H", 0.0, 0.8333, 0.2522], ["H", 0.0, 0.3333, 0.2522], ["N", 0.8125, 0.6463, 0.6246], ["O", 0.6657, 0.3181, 0.762], ["O", 0.2128, 0.1075, 0.9292], ["O", 0.2095, 0.5008, 0.6708], ["O", 0.5539, 0.7534, 0.6689], ["O", 0.4763, 0.4057, 0.7769], ["O", 0.2743, 0.4448, 0.8015], ["O", 0.8746, 0.2235, 0.9624], ["O", 0.7526, 0.9572, 0.8939], ["Ta", 0.4478, 0.7532, 0.7454], ["Si", 0.7371, 0.5983, 0.8949], ["O", 0.0718, 0.213, 0.6689], ["O", 0.9664, 0.9282, 0.9103], ["O", 0.2507, 0.8179, 0.9203], ["O", 0.831, 0.8328, 0.6667], ["Si", 0.027, 0.311, 0.9435], ["O", 0.3778, 0.1629, 0.9684], ["Si", 0.3396, 0.239, 0.9082], ["Ta", 0.0522, 0.5892, 0.7617], ["O", 0.4808, 0.9866, 0.964], ["N", 0.3981, 0.1984, 0.6654], ["O", 0.3899, 0.3981, 0.919], ["Si", 0.8288, 0.5226, 0.9512], ["Ta", 0.9379, 0.7888, 0.7959], ["Si", 0.6456, 0.9863, 0.8737], ["O", 0.3315, 0.8387, 0.676], ["N", 0.6347, 0.3356, 0.6244], ["O", 0.3681, 0.6276, 0.7122], ["O", 0.8252, 0.5435, 0.9164], ["Ta", 0.4857, 0.6034, 0.9398], ["O", 0.6374, 0.379, 0.8163], ["Si", 0.4464, 0.5193, 0.7948], ["O", 0.1731, 0.6381, 0.868], ["O", 0.5192, 0.3039, 0.7173], ["Ta", 0.3616, 0.7053, 0.6624], ["O", 0.6222, 0.8902, 0.7257], ["O", 0.1577, 0.3455, 0.9659], ["O", 0.9631, 0.6524, 0.6749], ["Si", 0.7291, 0.0518, 0.7121], ["N", 0.948, 0.6918, 0.7634], ["O", 0.9642, 0.0055, 0.8539], ["O", 0.6617, 0.1581, 0.7164], ["Si", 0.6629, 0.303, 0.7273], ["O", 0.3292, 0.1657, 0.6173], ["O", 0.257, 0.6802, 0.7599], ["Ta", 0.2055, 0.0641, 0.8484], ["O", 0.0763, 0.4523, 0.9225], ["O", 0.4761, 0.929, 0.8833], ["O", 0.4886, 0.4841, 0.9689], ["Si", 0.8716, 0.9117, 0.8823], ["O", 0.7474, 0.0238, 0.6781], ["Si", 0.6652, 0.5204, 0.8344], ["O", 0.0189, 0.1873, 0.9222], ["O", 0.3406, 0.6428, 0.9632], ["Ta", 0.9805, 0.8018, 0.6499], ["O", 0.3599, 0.3917, 0.694], ["Ta", 0.2141, 0.6395, 0.9068], ["O", 0.3402, 0.6918, 0.6223], ["Si", 0.2611, 0.4597, 0.7011], ["O", 0.657, 0.4823, 0.8686], ["O", 0.7012, 0.0824, 0.8003], ["O", 0.6904, 0.8784, 0.6241], ["O", 0.126, 0.8961, 0.8131], ["Ta", 0.4996, 0.0068, 0.7971], ["O", 0.3874, 0.646, 0.908], ["Si", 0.7141, 0.8793, 0.659], ["O", 0.0952, 0.2228, 0.7685], ["O", 0.9728, 0.5212, 0.9648], ["O", 0.9934, 0.0046, 0.9648], ["O", 0.9294, 0.3873, 0.6769], ["Si", 0.4784, 0.3439, 0.6867], ["O", 0.155, 0.8807, 0.8639], ["Si", 0.4948, 0.0959, 0.8787], ["O", 0.817, 0.7438, 0.8754], ["O", 0.0826, 0.6232, 0.806], ["O", 0.8811, 0.1322, 0.73], ["O", 0.8312, 0.6613, 0.9665], ["O", 0.9995, 0.2312, 0.8184], ["O", 0.4895, 0.0433, 0.6234], ["O", 0.2476, 0.1998, 0.8779], ["Si", 0.012, 0.2707, 0.7457], ["O", 0.0251, 0.484, 0.622], ["Si", 0.5563, 0.3166, 0.786], ["O", 0.9661, 0.3796, 0.7615], ["Si", 0.1484, 0.2733, 0.8012], ["N", 0.3774, 0.8536, 0.8215], ["O", 0.2143, 0.1822, 0.8164], ["Si", 0.042, 0.0563, 0.9327], ["N", 0.8608, 0.9169, 0.7932], ["O", 0.8215, 0.6496, 0.8237], ["O", 0.1349, 0.3654, 0.7225], ["O", 0.6696, 0.1539, 0.8708], ["Si", 0.9413, 0.5231, 0.696], ["Si", 0.4763, 0.1825, 0.6355], ["O", 0.5154, 0.5067, 0.6217], ["O", 0.7939, 0.4489, 0.7144], ["Ta", 0.8385, 0.0358, 0.8186], ["Ta", 0.0115, 0.3312, 0.6471], ["O", 0.6202, 0.4798, 0.6709], ["O", 0.8614, 0.1926, 0.6231], ["N", 0.4426, 0.1504, 0.9084], ["N", 0.0282, 0.9997, 0.6239], ["O", 0.6432, 0.6351, 0.9165], ["O", 0.166, 0.3224, 0.6214], ["O", 0.1199, 0.9687, 0.6733], ["O", 0.4078, 0.1116, 0.851], ["O", 0.1278, 0.8098, 0.6226], ["O", 0.4993, 0.6598, 0.7733], ["O", 0.4678, 0.9316, 0.7608], ["Ta", 0.1874, 0.7591, 0.8345], ["Ta", 0.3412, 0.0057, 0.9423], ["O", 0.6915, 0.374, 0.9643], ["O", 0.6251, 0.7772, 0.963], ["O", 0.5416, 0.5606, 0.8241], ["O", 0.4422, 0.1459, 0.7919], ["Ta", 0.173, 0.1295, 0.6507], ["Si", 0.6541, 0.5007, 0.6368], ["O", 0.6762, 0.9261, 0.8441], ["O", 0.0674, 0.5876, 0.7198], ["O", 0.1776, 0.8771, 0.9666]]}, "structure_after_r2scan": {"lattice_angstrom": [[9.228, 5.328, 0.0], [-9.228, 5.328, 0.0], [0.0, 0.0, 46.674]], "sites_fractional": [["Si", 0.0047, 0.4972, 0.5876], ["Si", 0.1578, 0.827, 0.5879], ["Si", 0.0039, 0.9982, 0.5878], ["Si", 0.1676, 0.3318, 0.5862], ["Si", 0.3345, 0.6705, 0.5873], ["Si", 0.3295, 0.1653, 0.5822], ["Si", 0.5003, 0.5015, 0.5866], ["Si", 0.672, 0.8409, 0.5891], ["Si", 0.4971, 0.0052, 0.5881], ["Si", 0.6644, 0.3327, 0.5871], ["Si", 0.8297, 0.6625, 0.5878], ["Si", 0.8373, 0.169, 0.5873], ["C", 0.167, 0.6663, 0.574], ["C", 0.3283, 0.9949, 0.5732], ["C", 0.1645, 0.1661, 0.5722], ["C", 0.3338, 0.5022, 0.5744], ["C", 0.5028, 0.8387, 0.5756], ["C", 0.4996, 0.3344, 0.5721], ["C", 0.6664, 0.6704, 0.5743], ["C", 0.8369, 0.0023, 0.5746], ["C", 0.6676, 0.167, 0.5746], ["C", 0.8348, 0.4978, 0.5747], ["C", 0.9954, 0.8292, 0.5735], ["C", 0.0015, 0.3325, 0.5729], ["Si", 0.1664, 0.6665, 0.5335], ["Si", 0.3319, 0.9977, 0.533], ["Si", 0.1653, 0.1663, 0.5324], ["Si", 0.3334, 0.5004, 0.5334], ["Si", 0.5008, 0.8347, 0.534], ["Si", 0.5005, 0.3342, 0.5325], ["Si", 0.667, 0.6681, 0.5337], ["Si", 0.8342, 0.0002, 0.5337], ["Si", 0.667, 0.1667, 0.5336], ["Si", 0.8338, 0.4994, 0.5337], ["Si", 0.9987, 0.8322, 0.5334], ["Si", 0.0, 0.3329, 0.533], ["C", 0.1667, 0.5, 0.5198], ["C", 0.3333, 0.8333, 0.5198], ["C", 0.1667, 1.0, 0.5198], ["C", 0.3333, 0.3333, 0.5198], ["C", 0.5, 0.6667, 0.5198], ["C", 0.5, 0.1667, 0.5198], ["C", 0.6667, 0.5, 0.5198], ["C", 0.8333, 0.8333, 0.5198], ["C", 0.6667, 1.0, 0.5198], ["C", 0.8333, 0.3333, 0.5198], ["C", 0.0, 0.6667, 0.5198], ["C", 0.0, 0.1667, 0.5198], ["Si", 0.1667, 0.5, 0.4793], ["Si", 0.3333, 0.8333, 0.4793], ["Si", 0.1667, 1.0, 0.4793], ["Si", 0.3333, 0.3333, 0.4793], ["Si", 0.5, 0.6667, 0.4793], ["Si", 0.5, 0.1667, 0.4793], ["Si", 0.6667, 0.5, 0.4793], ["Si", 0.8333, 0.8333, 0.4793], ["Si", 0.6667, 1.0, 0.4793], ["Si", 0.8333, 0.3333, 0.4793], ["Si", 0.0, 0.6667, 0.4793], ["Si", 0.0, 0.1667, 0.4793], ["C", 0.1667, 0.6667, 0.4657], ["C", 0.3333, 0.0, 0.4657], ["C", 0.1667, 0.1667, 0.4657], ["C", 0.3333, 0.5, 0.4657], ["C", 0.5, 0.8333, 0.4657], ["C", 0.5, 0.3333, 0.4657], ["C", 0.6667, 0.6667, 0.4657], ["C", 0.8333, 0.0, 0.4657], ["C", 0.6667, 0.1667, 0.4657], ["C", 0.8333, 0.5, 0.4657], ["C", 0.0, 0.8333, 0.4657], ["C", 0.0, 0.3333, 0.4657], ["Si", 0.1667, 0.6667, 0.4253], ["Si", 0.3333, 0.0, 0.4253], ["Si", 0.1667, 0.1667, 0.4253], ["Si", 0.3333, 0.5, 0.4253], ["Si", 0.5, 0.8333, 0.4253], ["Si", 0.5, 0.3333, 0.4253], ["Si", 0.6667, 0.6667, 0.4253], ["Si", 0.8333, 0.0, 0.4253], ["Si", 0.6667, 0.1667, 0.4253], ["Si", 0.8333, 0.5, 0.4253], ["Si", 0.0, 0.8333, 0.4253], ["Si", 0.0, 0.3333, 0.4253], ["C", 1.0, 0.5, 0.4119], ["C", 0.1667, 0.8333, 0.4119], ["C", 0.0, 0.0, 0.4119], ["C", 0.1667, 0.3333, 0.4119], ["C", 0.3333, 0.6667, 0.4119], ["C", 0.3333, 0.1667, 0.4119], ["C", 0.5, 0.5, 0.4119], ["C", 0.6667, 0.8333, 0.4119], ["C", 0.5, 1.0, 0.4119], ["C", 0.6667, 0.3333, 0.4119], ["C", 0.8333, 0.6667, 0.4119], ["C", 0.8333, 0.1667, 0.4119], ["Si", 1.0, 0.5, 0.3714], ["Si", 0.1667, 0.8333, 0.3714], ["Si", 0.0, 0.0, 0.3714], ["Si", 0.1667, 0.3333, 0.3714], ["Si", 0.3333, 0.6667, 0.3714], ["Si", 0.3333, 0.1667, 0.3714], ["Si", 0.5, 0.5, 0.3714], ["Si", 0.6667, 0.8333, 0.3714], ["Si", 0.5, 1.0, 0.3714], ["Si", 0.6667, 0.3333, 0.3714], ["Si", 0.8333, 0.6667, 0.3714], ["Si", 0.8333, 0.1667, 0.3714], ["C", 0.1667, 0.6667, 0.3578], ["C", 0.3333, 0.0, 0.3578], ["C", 0.1667, 0.1667, 0.3578], ["C", 0.3333, 0.5, 0.3578], ["C", 0.5, 0.8333, 0.3578], ["C", 0.5, 0.3333, 0.3578], ["C", 0.6667, 0.6667, 0.3578], ["C", 0.8333, 0.0, 0.3578], ["C", 0.6667, 0.1667, 0.3578], ["C", 0.8333, 0.5, 0.3578], ["C", 0.0, 0.8333, 0.3578], ["C", 0.0, 0.3333, 0.3578], ["H", 0.1667, 0.6667, 0.3349], ["H", 0.3333, 0.0, 0.3349], ["H", 0.1667, 0.1667, 0.3349], ["H", 0.3333, 0.5, 0.3349], ["H", 0.5, 0.8333, 0.3349], ["H", 0.5, 0.3333, 0.3349], ["H", 0.6667, 0.6667, 0.3349], ["H", 0.8333, 0.0, 0.3349], ["H", 0.6667, 0.1667, 0.3349], ["H", 0.8333, 0.5, 0.3349], ["H", 0.0, 0.8333, 0.3349], ["H", 0.0, 0.3333, 0.3349], ["Si", 0.9961, 0.5045, 0.0002], ["Si", 0.1668, 0.8387, 0.001], ["Si", 0.9989, 0.9994, 0.9999], ["Si", 0.1664, 0.3343, 0.0009], ["Si", 0.3325, 0.6609, 0.9979], ["Si", 0.3404, 0.1652, 0.0015], ["Si", 0.4974, 0.4947, 0.0032], ["Si", 0.6587, 0.8224, 0.9974], ["Si", 0.4978, 0.9957, 1.0], ["Si", 0.6676, 0.3372, 0.9998], ["Si", 0.8316, 0.6663, 0.0015], ["Si", 0.8391, 0.1747, 0.9976], ["C", 0.1677, 0.6681, 0.0116], ["C", 0.3351, 0.998, 0.0153], ["C", 0.1684, 0.1662, 0.0126], ["C", 0.3315, 0.4984, 0.0144], ["C", 0.4982, 0.8296, 0.0122], ["C", 0.5022, 0.3321, 0.0149], ["C", 0.6654, 0.6653, 0.0141], ["C", 0.829, 0.9991, 0.0105], ["C", 0.6674, 0.1671, 0.0109], ["C", 0.8319, 0.5005, 0.015], ["C", 0.998, 0.8339, 0.0139], ["C", 0.0003, 0.3375, 0.0135], ["Si", 0.1673, 0.6668, 0.0532], ["Si", 0.3337, 0.9993, 0.0546], ["Si", 0.1671, 0.1664, 0.0536], ["Si", 0.3325, 0.4999, 0.0543], ["Si", 0.4995, 0.8322, 0.0532], ["Si", 0.5008, 0.3329, 0.0546], ["Si", 0.6667, 0.667, 0.0542], ["Si", 0.8315, 0.9995, 0.0527], ["Si", 0.667, 0.1667, 0.053], ["Si", 0.8328, 0.4998, 0.0545], ["Si", 0.9995, 0.8334, 0.0541], ["Si", 0.9997, 0.3342, 0.0538], ["C", 0.1667, 0.5, 0.0673], ["C", 0.3333, 0.8333, 0.0673], ["C", 0.1667, 1.0, 0.0673], ["C", 0.3333, 0.3333, 0.0673], ["C", 0.5, 0.6667, 0.0673], ["C", 0.5, 0.1667, 0.0673], ["C", 0.6667, 0.5, 0.0673], ["C", 0.8333, 0.8333, 0.0673], ["C", 0.6667, 1.0, 0.0673], ["C", 0.8333, 0.3333, 0.0673], ["C", 0.0, 0.6667, 0.0673], ["C", 0.0, 0.1667, 0.0673], ["Si", 0.1667, 0.5, 0.1079], ["Si", 0.3333, 0.8333, 0.1079], ["Si", 0.1667, 1.0, 0.1079], ["Si", 0.3333, 0.3333, 0.1079], ["Si", 0.5, 0.6667, 0.1079], ["Si", 0.5, 0.1667, 0.1079], ["Si", 0.6667, 0.5, 0.1079], ["Si", 0.8333, 0.8333, 0.1079], ["Si", 0.6667, 1.0, 0.1079], ["Si", 0.8333, 0.3333, 0.1079], ["Si", 0.0, 0.6667, 0.1079], ["Si", 0.0, 0.1667, 0.1079], ["C", 0.1667, 0.6667, 0.1214], ["C", 0.3333, 0.0, 0.1214], ["C", 0.1667, 0.1667, 0.1214], ["C", 0.3333, 0.5, 0.1214], ["C", 0.5, 0.8333, 0.1214], ["C", 0.5, 0.3333, 0.1214], ["C", 0.6667, 0.6667, 0.1214], ["C", 0.8333, 0.0, 0.1214], ["C", 0.6667, 0.1667, 0.1214], ["C", 0.8333, 0.5, 0.1214], ["C", 0.0, 0.8333, 0.1214], ["C", 0.0, 0.3333, 0.1214], ["Si", 0.1667, 0.6667, 0.1618], ["Si", 0.3333, 0.0, 0.1618], ["Si", 0.1667, 0.1667, 0.1618], ["Si", 0.3333, 0.5, 0.1618], ["Si", 0.5, 0.8333, 0.1618], ["Si", 0.5, 0.3333, 0.1618], ["Si", 0.6667, 0.6667, 0.1618], ["Si", 0.8333, 0.0, 0.1618], ["Si", 0.6667, 0.1667, 0.1618], ["Si", 0.8333, 0.5, 0.1618], ["Si", 0.0, 0.8333, 0.1618], ["Si", 0.0, 0.3333, 0.1618], ["C", 1.0, 0.5, 0.1752], ["C", 0.1667, 0.8333, 0.1752], ["C", 0.0, 0.0, 0.1752], ["C", 0.1667, 0.3333, 0.1752], ["C", 0.3333, 0.6667, 0.1752], ["C", 0.3333, 0.1667, 0.1752], ["C", 0.5, 0.5, 0.1752], ["C", 0.6667, 0.8333, 0.1752], ["C", 0.5, 1.0, 0.1752], ["C", 0.6667, 0.3333, 0.1752], ["C", 0.8333, 0.6667, 0.1752], ["C", 0.8333, 0.1667, 0.1752], ["Si", 1.0, 0.5, 0.2158], ["Si", 0.1667, 0.8333, 0.2158], ["Si", 0.0, 0.0, 0.2158], ["Si", 0.1667, 0.3333, 0.2158], ["Si", 0.3333, 0.6667, 0.2158], ["Si", 0.3333, 0.1667, 0.2158], ["Si", 0.5, 0.5, 0.2158], ["Si", 0.6667, 0.8333, 0.2158], ["Si", 0.5, 1.0, 0.2158], ["Si", 0.6667, 0.3333, 0.2158], ["Si", 0.8333, 0.6667, 0.2158], ["Si", 0.8333, 0.1667, 0.2158], ["C", 0.1667, 0.6667, 0.2293], ["C", 0.3333, 0.0, 0.2293], ["C", 0.1667, 0.1667, 0.2293], ["C", 0.3333, 0.5, 0.2293], ["C", 0.5, 0.8333, 0.2293], ["C", 0.5, 0.3333, 0.2293], ["C", 0.6667, 0.6667, 0.2293], ["C", 0.8333, 0.0, 0.2293], ["C", 0.6667, 0.1667, 0.2293], ["C", 0.8333, 0.5, 0.2293], ["C", 0.0, 0.8333, 0.2293], ["C", 0.0, 0.3333, 0.2293], ["H", 0.1667, 0.6667, 0.2522], ["H", 0.3333, 0.0, 0.2522], ["H", 0.1667, 0.1667, 0.2522], ["H", 0.3333, 0.5, 0.2522], ["H", 0.5, 0.8333, 0.2522], ["H", 0.5, 0.3333, 0.2522], ["H", 0.6667, 0.6667, 0.2522], ["H", 0.8333, 0.0, 0.2522], ["H", 0.6667, 0.1667, 0.2522], ["H", 0.8333, 0.5, 0.2522], ["H", 0.0, 0.8333, 0.2522], ["H", 0.0, 0.3333, 0.2522], ["N", 0.8119, 0.6407, 0.6247], ["O", 0.6596, 0.2941, 0.7623], ["O", 0.2111, 0.0959, 0.9287], ["O", 0.2062, 0.49, 0.6711], ["O", 0.5518, 0.7412, 0.6686], ["O", 0.4713, 0.3808, 0.7772], ["O", 0.2708, 0.4222, 0.8014], ["O", 0.872, 0.2142, 0.9626], ["O", 0.7444, 0.9306, 0.8959], ["Ta", 0.4485, 0.7358, 0.7459], ["Si", 0.7327, 0.581, 0.8953], ["O", 0.0663, 0.2032, 0.6686], ["O", 0.965, 0.9125, 0.9112], ["O", 0.2484, 0.8051, 0.9212], ["O", 0.8299, 0.8242, 0.6668], ["Si", 0.0233, 0.2974, 0.9436], ["O", 0.3756, 0.1554, 0.9681], ["Si", 0.34, 0.2278, 0.9081], ["Ta", 0.0524, 0.5728, 0.7613], ["O", 0.4797, 0.9797, 0.9642], ["N", 0.3997, 0.1893, 0.6655], ["O", 0.3888, 0.3858, 0.9184], ["Si", 0.8268, 0.5142, 0.9517], ["Ta", 0.9397, 0.7671, 0.7971], ["Si", 0.6432, 0.9656, 0.8753], ["O", 0.3279, 0.8255, 0.6762], ["N", 0.6333, 0.3309, 0.6242], ["O", 0.3679, 0.6134, 0.7124], ["O", 0.8212, 0.5283, 0.9167], ["Ta", 0.4888, 0.6021, 0.9404], ["O", 0.6325, 0.3554, 0.8168], ["Si", 0.4429, 0.4962, 0.7947], ["O", 0.1686, 0.6201, 0.8694], ["O", 0.5202, 0.2955, 0.7173], ["Ta", 0.3594, 0.6935, 0.6623], ["O", 0.62, 0.8752, 0.7256], ["O", 0.1553, 0.3359, 0.9658], ["O", 0.9578, 0.6436, 0.676], ["Si", 0.7253, 0.0371, 0.712], ["N", 0.95, 0.677, 0.7636], ["O", 0.9525, 0.9876, 0.8552], ["O", 0.6575, 0.1435, 0.7158], ["Si", 0.6603, 0.288, 0.7275], ["O", 0.3289, 0.1617, 0.6175], ["O", 0.2577, 0.6663, 0.7599], ["Ta", 0.2211, 0.0516, 0.8479], ["O", 0.0709, 0.4388, 0.9229], ["O", 0.4744, 0.9134, 0.8846], ["O", 0.4855, 0.4777, 0.9686], ["Si", 0.8669, 0.8917, 0.8836], ["O", 0.7434, 0.012, 0.6779], ["Si", 0.6612, 0.4979, 0.8346], ["O", 0.0154, 0.1739, 0.9222], ["O", 0.339, 0.6381, 0.963], ["Ta", 0.9792, 0.7925, 0.6503], ["O", 0.3556, 0.3776, 0.6934], ["Ta", 0.2123, 0.6256, 0.9082], ["O", 0.3398, 0.6837, 0.6223], ["Si", 0.2581, 0.447, 0.701], ["O", 0.6523, 0.4642, 0.869], ["O", 0.7005, 0.0623, 0.8023], ["O", 0.6901, 0.8718, 0.624], ["O", 0.1278, 0.8775, 0.814], ["Ta", 0.5009, 0.9869, 0.7988], ["O", 0.3864, 0.633, 0.9079], ["Si", 0.7112, 0.8682, 0.6587], ["O", 0.0908, 0.2021, 0.7683], ["O", 0.972, 0.5157, 0.9649], ["O", 0.9927, 0.9975, 0.9651], ["O", 0.9259, 0.3788, 0.6768], ["Si", 0.4783, 0.3343, 0.6867], ["O", 0.1623, 0.8692, 0.8641], ["Si", 0.5011, 0.0831, 0.8802], ["O", 0.8187, 0.7258, 0.8759], ["O", 0.0791, 0.6051, 0.8061], ["O", 0.8779, 0.1174, 0.7297], ["O", 0.8291, 0.6539, 0.9663], ["O", 0.9975, 0.2097, 0.8188], ["O", 0.4887, 0.038, 0.623], ["O", 0.2504, 0.1837, 0.8771], ["Si", 0.0102, 0.2538, 0.7456], ["O", 0.0246, 0.479, 0.6221], ["Si", 0.5509, 0.2915, 0.7866], ["O", 0.9655, 0.3632, 0.7615], ["Si", 0.1441, 0.2508, 0.801], ["N", 0.374, 0.8302, 0.8225], ["O", 0.2118, 0.1601, 0.8159], ["Si", 0.0407, 0.0445, 0.9329], ["N", 0.8624, 0.8954, 0.7951], ["O", 0.8189, 0.6244, 0.824], ["O", 0.134, 0.3503, 0.7226], ["O", 0.6749, 0.1365, 0.8734], ["Si", 0.9389, 0.5125, 0.6964], ["Si", 0.4766, 0.1766, 0.6354], ["O", 0.5151, 0.5027, 0.6218], ["O", 0.7955, 0.436, 0.7162], ["Ta", 0.8389, 0.0136, 0.8207], ["Ta", 0.0081, 0.3231, 0.6467], ["O", 0.6188, 0.472, 0.6711], ["O", 0.8574, 0.1864, 0.6229], ["N", 0.4417, 0.138, 0.9085], ["N", 0.0287, 0.9946, 0.624], ["O", 0.6408, 0.6231, 0.9164], ["O", 0.1646, 0.3182, 0.6215], ["O", 0.1195, 0.9618, 0.6731], ["O", 0.4208, 0.0995, 0.8511], ["O", 0.125, 0.8033, 0.6226], ["O", 0.496, 0.6369, 0.7733], ["O", 0.4729, 0.9136, 0.7625], ["Ta", 0.1841, 0.7364, 0.8353], ["Ta", 0.3382, 0.9943, 0.9428], ["O", 0.6891, 0.3666, 0.9646], ["O", 0.6256, 0.7741, 0.963], ["O", 0.5388, 0.5388, 0.824], ["O", 0.4373, 0.1214, 0.7926], ["Ta", 0.1724, 0.1229, 0.6508], ["Si", 0.6524, 0.4947, 0.6368], ["O", 0.67, 0.9055, 0.8455], ["O", 0.0688, 0.5757, 0.7196], ["O", 0.1737, 0.8702, 0.9667]]}, "definitions": "The barrier for holes is the channel's valence edge less the insulator's, and that for electrons is the insulator's conduction edge less the channel's. By our own rule, the glass's valence edge passes over one filled level for every 20 anions, which in oxides usually puts it 0.2 to 0.7 eV under the highest, and with nitrogen can put it further. Its conduction edge passes over up to as many empty levels that are spread over fewer than ten atoms.", "run_times": ["r²SCAN and HSE06 on the channel's crystal (8 atoms): 8 s on 16 vCPUs (Intel Xeon).", "melt, quench and vibrations of the glass with PET-MAD, 6 runs (108 atoms): 1,920 to 2,164 s each on 4 vCPUs (AMD EPYC).", "r²SCAN relaxation of the glass in the DFT code, 6 runs (108 atoms): 183 to 544 s each on 16 vCPUs (AMD EPYC, Intel Xeon).", "levels of the glass in the DFT code, once with HSE06 and twice with dielectric-dependent PBE0, 6 runs (108 atoms): 189 to 518 s each on 16 vCPUs (AMD EPYC, Intel Xeon).", "melt and quench of the insulator on the channel with PET-MAD, 10 runs (288 atoms): 819 to 2,105 s each on 16 vCPUs (AMD EPYC, Intel Xeon).", "r²SCAN relaxation of the stack in the DFT code, 10 runs (384 atoms): 202 to 443 s each on 16 vCPUs (AMD EPYC, Intel Xeon)."]}